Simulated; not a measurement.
{"formula": "Ta11W", "space_group": "Cmmm", "property": "relaxed structure and formation energy", "method": {"name": "r²SCAN", "program": "dft", "known_error": "On alloys and other crystals with few anions or none in our tests, it missed measured formation enthalpies by 0.05 eV per atom and volumes by 1.5% on average. Its competing phases and elements may have used one too. Put on one zero, their energies agreed within 0.13 meV per atom in nine of ten, but about one magnetic run in fifty ended in another state."}, "notes": ["A learned potential took the relaxation's first steps, and DFT finished it. No distortion of lower symmetry was looked for, except any that an order of spins or orbitals brings, so the crystal may be unstable against one.", "The values with spin–orbit coupling rest on a further run, with no atom moved. All the others leave it out.", "The hull is built from a list of measured and predicted phases of these elements, in the same method. Most of those were relaxed by a learned potential and then loosely by DFT, which in a few left the potential's cell as it was.", "In our tests the cohesive energies of 22 transition metals missed by 0.4 eV per atom on average, and a compound carries its elements' errors in proportion.", "The states at the Fermi level are averaged over about 0.1 eV.", "A label such as Ta1 counts that element's sites, in the structure's order.", "The formation energy is relative to bcc Ta and bcc W.", "Our list of phases has no other structure of this formula, so none was compared."], "values": {"formation_energy_eV_per_atom": -0.014, "energy_above_hull_meV_per_atom": 14, "cohesive_energy_eV_per_atom": 7.97, "band_gap_eV": 0.0, "states_at_fermi_level_per_eV_per_atom": 1.15, "unenhanced_sommerfeld_coefficient_mJ_per_K2_per_mol_of_atoms": 2.72, "density_g_per_cm3": 16.86, "volume_Å3_per_atom": 17.84, "magnetic_order": "none", "formation_energy_with_spin_orbit_eV_per_atom": -0.014, "band_gap_with_spin_orbit_eV": 0.0, "states_at_fermi_level_with_spin_orbit_per_eV_per_atom": 1.19, "dimensions_of_bonding": 3, "is_polar": false, "nearest_neighbours_Å": {"Ta–W": 2.81, "Ta–Ta": 2.83}, "neighbours": {"Ta1": "12 Ta (4 at 2.83, 4 at 2.87 and 4 at 3.30 Å) and 2 W at 3.29 Å", "Ta2": "14 Ta (8 at 2.86 to 2.89 and 6 at 3.28 to 3.30 Å)", "Ta3": "12 Ta (8 at 2.84 to 2.86 and 4 at 3.25 to 3.29 Å) and 2 W at 3.31 Å", "Ta4": "2 W at 2.83 Å and 12 Ta at 2.86 to 3.37 Å", "Ta5": "1 W at 2.81 Å and 13 Ta (7 at 2.83 to 2.89 and 6 at 3.26 to 3.35 Å)", "W": "14 Ta (8 at 2.81 to 2.83 and 6 at 3.29 to 3.31 Å)"}, "lowest_mixture_of_other_formulas": [{"formula": "Ta", "space_group": "P-42_1m", "share_of_atoms": 0.667, "formation_energy_eV_per_atom": -0.01, "lies_below_the_elements_reference": true, "structure_is_from": "the Materials Project"}, {"formula": "Ta3W", "space_group": "Immm", "share_of_atoms": 0.333, "formation_energy_eV_per_atom": -0.064, "structure_is_from": "Alexandria"}], "energy_above_that_mixture_meV_per_atom": 14}, "structure": {"cell": {"a": 4.652, "b": 13.973, "c": 6.588}, "sites": [["Ta", "2a", 0, 0, 0], ["Ta", "4i", 0, 0.3329, 0], ["Ta", "4j", 0, 0.331, 0.5], ["Ta", "4l", 0, 0.5, 0.2558], ["Ta", "8n", 0, 0.1636, 0.2526], ["W", "2d", 0, 0, 0.5]], "relaxed_in": "r²SCAN", "before_relaxation": {"source": "a guess, made by putting other elements into another crystal's structure, and relaxing or resizing it with learned potentials", "space_group": "Cmmm", "cell": {"a": 4.662, "b": 13.99, "c": 6.588}, "sites": [["Ta", "2a", 0, 0, 0], ["Ta", "4i", 0, 0.3334, 0], ["Ta", "4j", 0, 0.3321, 0.5], ["Ta", "4l", 0, 0.5, 0.2555], ["Ta", "8n", 0, 0.1643, 0.2528], ["W", "2d", 0, 0, 0.5]]}}, "notes_on_the_results": {"notes": ["The relaxed crystal is itself among the listed phases, one built by analogy with a form of Ta₆WRe₅.", "No lower state came from starting with parallel or opposed spins."]}, "run_times": {"relaxation_and_ground_state": ["The learned potential PET-MAD, first guess at the structure, which DFT may not use (12 atoms): 14 s on 4 vCPUs (AMD EPYC).", "r²SCAN single point, 21 runs (12 atoms): from 14 s (144 k-points, light settings) to 39 s (144 k-points, spin-polarised, light settings) on 4 vCPUs (AMD EPYC), summing to 8.2 min.", "r²SCAN single point, 3 runs (12 atoms): from 12 s (432 k-points) to 16 s (144 k-points, spin-polarised, light settings) on 16 vCPUs (AMD EPYC), summing to 44 s.", "r²SCAN relaxation, 2 runs (12 atoms, 5 steps): 10 s (200 k-points) and 23 s (432 k-points) on 16 vCPUs (AMD EPYC).", "r²SCAN single point with band energies (12 atoms, 192 k-points, bands at 188 k-points): 12 s on 16 vCPUs (AMD EPYC).", "r²SCAN single point with density of states (12 atoms, 135 k-points, 1,080-point k-mesh for the density of states): 8 s on 16 vCPUs (AMD EPYC).", "r²SCAN+SOC single point with density of states (12 atoms, 135 k-points, 1,080-point k-mesh for the density of states): 45 s on 16 vCPUs (AMD EPYC).", "Together these used 72 vCPU-minutes."]}}